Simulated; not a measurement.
{"formula": "AgCuGe2Te4", "space_group": "Fmm2", "property": "orbital make-up of the electronic states", "method": {"name": "r²SCAN+rVV10, with Löwdin's projections of the states", "program": "our DFT code", "known_error": "In our tests on 61 crystals, our DFT code and VASP agreed within 0.05 eV on a centre and 1 point on a share nine times in ten, but another choice of orbitals often changes a share by 10 to 60% of itself, and typically moves a centre by 0.1 eV, or by 0.3 for an early metal's d and 0.7 for a metal's p."}, "notes": ["Our DFT code projects the states on free atoms' orbitals, made orthogonal by Löwdin's method, and our own script averages over energy, so counts and shares are approximate.", "A shell's centre is the mean energy of the middle 80% of its filled states, over all its element's atoms, and its marks are the means around their 10% and 90% points. Its count includes its share of the bonds, so a formally empty shell has one too.", "Energies are from the Fermi level, and states are counted down to −12 eV, or −17 for Ge 4s, Ge 4p, Te 5s and Te 5p. A shell may have gaps between its marks, so its centre is a mean and needn't be a level. Weight in a distant band can pull a mark far out, and the centre too.", "Densities of states are of both spins, and are converged to about 5%, except beside narrow peaks and in dips. Those at the Fermi level are averaged over about 0.1 eV, so beside a steep edge they take in its tail.", "The rest of the states lies in shells that aren't named, such as most elements' outer s, or in no orbital, as between the atoms. Most metals' empty p shells aren't projected on, so their neighbours' counts and shares take in part of that weight.", "These states are calculated without spin–orbit coupling, which would split Te 5p.", "The remaining notes are on the crystal's structure and ground state.", "r²SCAN+rVV10 puts Cu's and Ag's filled d levels too high, so such a compound's gap is typically 0.6 to 1.1 eV too narrow, and can close."], "structure": {"cell": {"a": 8.395, "b": 9.968, "c": 10.892}, "sites": [["Ag", "4a", 0, 0, 0], ["Cu", "4a", 0, 0, 0.4897], ["Ge", "8b", 0.25, 0.25, 0.2517], ["Te", "8c", 0, 0.2349, 0.5928], ["Te", "8d", 0.2388, 0, 0.3453]], "relaxed_in": "r²SCAN+rVV10", "starting_structure": "a calculated one from the Alexandria database"}, "values": {"filled_shells": {"Ag 4d": {"electrons_per_atom": 9.9, "centre_eV": -4.26, "lower_mark_eV": -5.0, "upper_mark_eV": -2.7}, "Cu 3d": {"electrons_per_atom": 9.8, "centre_eV": -2.45, "lower_mark_eV": -3.5, "upper_mark_eV": -1.2}, "Ge 4s": {"electrons_per_atom": 1.6, "centre_eV": -8.6, "lower_mark_eV": -12.7, "upper_mark_eV": -2.5}, "Ge 4p": {"electrons_per_atom": 2.4, "centre_eV": null, "lower_mark_eV": null, "upper_mark_eV": -1.2}, "Te 5s": {"electrons_per_atom": 1.8, "centre_eV": -11.67, "lower_mark_eV": -12.9, "upper_mark_eV": -6.4}, "Te 5p": {"electrons_per_atom": 4.3, "centre_eV": -3.21, "lower_mark_eV": -6.1, "upper_mark_eV": -0.8}}, "states_at_the_fermi_level_per_eV_per_atom": 0.23, "mean_states_per_eV_per_atom_in_ranges_from_the_fermi_level": {"−1.5 to 0 eV": 0.58, "−0.3 to 0 eV": 0.31, "0 to 0.3 eV": 0.16, "0 to 1.5 eV": 0.22}, "shares_at_the_fermi_level_percent": {"Te 5p": 57, "Ge 4p": 16, "Ge 4s": 10, "Cu 3d": 8, "Te 5s": 4, "Ag 4d": 3, "the rest": 3}, "states_at_the_fermi_level_per_eV_per_atom_of_its_element": {"Ag 4d": 0.058, "Cu 3d": 0.15, "Ge 4s": 0.092, "Ge 4p": 0.14, "Te 5s": 0.016, "Te 5p": 0.26}}, "ground_state": {"method": "r²SCAN+rVV10", "program": "our DFT code", "energy_above_hull_meV_per_atom": 81, "magnetic_order": "none"}, "notes_on_the_results": {"notes": ["Part of Ge 4p lies far down, among the s bands, which pull its lower mark down to −11.3 eV, and can pull its centre too, which comes out at −4.37 eV, so neither is given as a value.", "Within 1.5 eV of the Fermi level the density of states, per eV and atom and averaged over about 0.1 eV, is highest (0.84) at −1.05 eV. Within 1.5 eV of the Fermi level it is lowest (0.15) at +0.10 eV."]}, "run_times": {"this_property": ["Our DFT code, r²SCAN+rVV10 single point with density of states (8 atoms, 7×7×7 k-mesh, 12×12×12 k-mesh for the density of states): 57 s on 16 vCPUs (AMD EPYC)."]}}